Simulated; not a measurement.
{"formula": "Mn13Cr3O32", "space_group": "C2/m", "property": "magnetic ground state among collinear orders", "method": {"name": "r²SCAN+U (U = 1.7 eV on Mn and 1 eV on Cr)", "program": "dft", "known_error": "On oxides and halides with a U in our tests, it told rightly whether a magnet has a net moment or is an antiferromagnet in 158 of 184, missed measured ordered moments by 0.3 μB on average, and gave an order to 10 of 11 that really have none. Its competing phases and elements may have used any of our builds. Put on one zero, their energies agreed within 0.13 meV per atom in nine of ten, but about one magnetic run in fifty ended in another state."}, "notes": ["The moments are spins alone, and a site's is that within a sphere whose radius is about 0.4 of its atom's shortest bond.", "A label such as Mn1 counts that element's sites, in the structure's order.", "In our tests on oxides, the gap in r²SCAN with a U missed measured ones by 0.5 eV on average, and was about as often too wide as too narrow."], "caution": "Some of these results are doubtful; see the notes after them.", "values": {"magnetic_order": "ferromagnetic", "kind_of_order_is_decided_in_this_method": true, "net_moment_μB_per_formula_unit": 45.0, "magnetisation_T": 0.99, "site_moments_μB": {"Mn1": 2.71, "Mn2": 2.71, "Mn3": 2.71, "Mn4": 2.7, "Mn5": 2.71, "Cr1": 1.81, "Cr2": 1.8, "O1": -0.05, "O2": -0.05, "O3": -0.05, "O4": -0.06, "O5": -0.05, "O6": -0.05, "O7": -0.05, "O8": -0.05, "O9": -0.05, "O10": -0.05}, "list_of_orders": [{"order": "parallel spins", "energy_meV_per_magnetic_atom": 0}, {"order": "spins opposed in none of the Mn4–Mn4 pairs at 2.85 Å, none of the Mn3–Mn4 pairs at 2.85 Å, all of the Mn1–Mn4 pairs at 2.86 Å, none of the Mn2–Mn5 pairs at 2.86 Å and none of the Mn3–Mn5 pairs at 2.86 Å", "energy_meV_per_magnetic_atom": 3.7}, {"order": "spins opposed in none of the Mn4–Mn4 pairs at 2.85 Å, all of the Mn3–Mn4 pairs at 2.85 Å, none of the Mn1–Mn4 pairs at 2.86 Å, none of the Mn2–Mn5 pairs at 2.86 Å and none of the Mn3–Mn5 pairs at 2.86 Å", "energy_meV_per_magnetic_atom": 5.7}, {"order": "spins opposed in all of the Mn4–Mn4 pairs at 2.85 Å, half of the Mn3–Mn4 pairs at 2.85 Å, half of the Mn1–Mn4 pairs at 2.86 Å, half of the Mn2–Mn5 pairs at 2.86 Å and none of the Mn3–Mn5 pairs at 2.86 Å", "energy_meV_per_magnetic_atom": 8.4}, {"order": "Cr opposed to Mn", "energy_meV_per_magnetic_atom": 10.5}]}, "structure": {"cell": {"a": 11.456, "b": 11.434, "c": 9.902, "beta": 125.19}, "sites": [["Mn", "2a", 0, 0, 0], ["Mn", "4f", 0.25, 0.25, 0.5], ["Mn", "4i", 0.2494, 0, -0.0001], ["Mn", "8j", 0.2493, 0.1247, 0.2493], ["Mn", "8j", 0.2498, 0.1251, 0.7501], ["Cr", "2b", 0, 0.5, 0], ["Cr", "4h", 0, 0.2506, 0.5], ["O", "4i", 0.1316, 0, 0.235], ["O", "4i", 0.1471, 0, 0.7648], ["O", "4i", 0.3519, 0, 0.2347], ["O", "4i", 0.3665, 0, 0.7645], ["O", "8j", 0.1316, 0.1104, 0.0142], ["O", "8j", 0.1331, 0.1402, 0.5155], ["O", "8j", 0.1338, 0.2506, 0.7361], ["O", "8j", 0.134, 0.3605, 0.5161], ["O", "8j", 0.1339, 0.39, 0.0154], ["O", "8j", 0.1473, 0.2501, 0.2649]], "relaxed_in": "r²SCAN+U (U = 1.7 eV on Mn and 1 eV on Cr)", "starting_structure": "a calculated one from the Materials Project"}, "ground_state": {"method": "r²SCAN+U", "program": "dft", "energy_above_hull_meV_per_atom": 106}, "notes_on_the_results": {"notes": ["By their coarse meshes of k-points, the list's energies can be several meV off.", "This is the lowest state found from 93 collinear starts. The list's distances and energies, per Mn or Cr atom, are from rougher runs with fewer k-points, on the structure relaxed from parallel spins. With the full k-points, and relaxed only where that promised a gain, the best other state lies 3.7 meV per Mn or Cr atom higher. The list leaves out further states, from +6.5 up.", "The electrons with a U may settle in several states, and this is the lowest that a search found in this cell."]}}